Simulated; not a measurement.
{"formula": "RaCa2Y6O12", "space_group": "P-6", "property": "spin–orbit splittings at the band edges", "method": {"name": "r²SCAN with spin–orbit coupling", "program": "dft", "known_error": "In our tests on 11 semiconductors with no atom heavier than tellurium, r²SCAN's split-off energies were typically 5% under the measured ones (in Carrier and Wei, arXiv:cond-mat/0403409), while its gaps are usually too narrow, and its spin splittings have had only one test against measurement (Sakano et al., arXiv:1205.3005)."}, "notes": ["The bands, and so the gap, were made self-consistent with spin–orbit coupling, with no atom moved.", "The remaining notes are on the crystal's structure and ground state.", "Nearly all the compounds of Ra from which the hull is built are copies of like elements' compounds, so a missing competing phase is likelier than usual.", "The gap in r²SCAN is typically 20 to 30% too narrow, by our tests."], "structure": {"cell": {"a": 10.259, "c": 3.383}, "sites": [["Ra", "1a", 0, 0, 0], ["Ca", "1c", "1/3", "2/3", 0], ["Ca", "1f", "2/3", "1/3", 0.5], ["Y", "3j", 0.0021, 0.35, 0], ["Y", "3k", 0.3494, 0.3481, 0.5], ["O", "3j", 0.1138, 0.802, 0], ["O", "3j", 0.53, 0.3939, 0], ["O", "3k", 0.1313, 0.5267, 0.5], ["O", "3k", 0.2821, 0.1002, 0.5]], "relaxed_in": "r²SCAN", "starting_structure": "a guess, made by putting other elements into another crystal's structure, with its cell estimated from like compounds, by learned potentials and a fit to DFT's volumes"}, "values": {"r²SCAN_gap_without_the_coupling_eV": 3.78, "r²SCAN_gap_with_the_coupling_eV": 3.79, "valence_top_at": "Γ", "conduction_bottom_at": "Γ", "valence_spin_splitting_meV": 0, "valence_spin_splitting_coefficient_α_eV_Å": "under 0.05", "conduction_spin_splitting_meV": 0, "conduction_spin_splitting_coefficient_α_eV_Å": "under 0.05"}, "ground_state": {"method": "r²SCAN", "program": "dft", "energy_above_hull_meV_per_atom": 35, "magnetic_order": "none"}, "notes_on_the_results": {"notes": ["Without the coupling, neither edge is a threefold level that lies clear of the other bands, so no split-off energy is given.", "Spins at the valence edge: the band's two branches lie within 1 meV of each other. Near Γ they have no splitting that is linear in k, or one with a coefficient under 0.05 eV Å.", "Spins at the conduction edge: the band's two branches lie within 1 meV of each other. Near Γ they have no splitting that is linear in k, or one with a coefficient under 0.05 eV Å."]}, "run_times": {"this_property": ["r²SCAN+SOC single point with band energies (21 atoms, 63 k-points, with a search for the band edges over many further k-points): 5.6 min on 16 vCPUs (Intel Xeon)."]}}